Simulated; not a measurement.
{"formula": "ZrTaGe2Sb2", "space_group": "P4mm", "property": "Bader charges", "method": {"name": "r²SCAN, with Bader's analysis of the density", "program": "our DFT code", "known_error": "In our tests on over 100 crystals, our DFT code's and VASP's mean charges of an element differed by 0.01 e in the median, and by about 0.3 e at most, in perchlorates, where our DFT code's match a calculation with all the electrons."}, "notes": ["Sites are numbered by element in the order of the structure's list, and are given only where an element's atoms differ by 0.05 e or more.", "A Bader charge is not an oxidation state: in a salt it's usually smaller, and in an alloy it also counts how the atoms share the space.", "Our own script averages the atoms' charges, and gives any maximum of the density on a bond between two like atoms of a non-metal or metalloid to those atoms.", "Electrons between the atoms, as in an electride, count as an atom's unless the density has a maximum there.", "The values leave out spin–orbit coupling."], "structure": {"cell": {"a": 3.773, "c": 8.454}, "sites": [["Zr", "1a", 0, 0, 0], ["Ta", "1b", 0.5, 0.5, 0.4945], ["Ge", "2c", 0.5, 0, 0.2556], ["Sb", "1a", 0, 0, 0.6313], ["Sb", "1b", 0.5, 0.5, 0.8529]], "relaxed_in": "r²SCAN", "starting_structure": "a calculated one from the Open Quantum Materials Database"}, "values": {"mean_charges_e": {"Zr": 1.44, "Ta": 1.06, "Ge": -0.55, "Sb": -0.7}, "charges_of_unlike_sites_e": {"Sb1": -0.6, "Sb2": -0.81}, "mean_basin_volumes_Å3": {"Zr": 14.7, "Ta": 15.8, "Ge": 19.1, "Sb": 25.8}}, "ground_state": {"method": "r²SCAN", "program": "our DFT code", "energy_above_hull_meV_per_atom": 15, "magnetic_order": "none"}, "run_times": {"this_property": ["Our DFT code, r²SCAN single point with Bader charges (6 atoms, 726 k-points): 21 s on 4 vCPUs (AMD EPYC)."]}}